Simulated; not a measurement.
{"series": "Displacing In, bonded to 4 As, in InGaAs2 (CuAu-ordered zinc blende structure)", "what_changes": "the kick's direction (indexed in pseudo-cubic axes)", "about": "These values are gathered from the members' own records, and the series may have further members that aren't given here. A pair of members is compared in the methods that have both. The methods disagree on it if two put it in opposite orders, each by more than any stated margin, and it's otherwise too close to tell if one is within that margin. Signs are counted likewise. A percentage is null where the mean size is within the margin. Agreement between methods doesn't show that they're right.", "quantities": [{"quantity": "the threshold displacement energy for any lasting damage, in eV", "methods_and_checks": ["Molecular dynamics in r²SCAN, in VASP, from rest, in cells of about 140 to 200 atoms. The damage may be among any of the crystal's elements, and not only the struck one. In tetrahedral semiconductors this method passed its check against measurements. It sets r²SCAN's least threshold for a vacancy and an interstitial, over 10 to 16 directions, against one study's least threshold for each atom, as measured by irradiation with electrons: Si in Si, 10.4 against 12.9 eV (−19%, Loferski and Rappaport, Phys. Rev. 111, 432 (1958)); Ge in Ge, 9.52 against 14.5 eV (−34%, Loferski and Rappaport, Phys. Rev. 111, 432 (1958)); C in diamond, 31.1 against 35 eV (−11%, Phys. Rev. B 14, 3690 (1976)); C in SiC (3C), 18 against 21 eV (−14%, Limoge, C. R. Physique 9, 370 (2008)); As in GaAs, 10.4 against 10 eV (+4%, Barry et al., IEEE Trans. Nucl. Sci. 37, 1726 (1990)); P in InP, 10.4 against 8 eV (+30%, Massarani and Bourgoin, Phys. Rev. B 34, 2470 (1986)); Ga in GaN, 23.7 against 19 eV (+25%, IEEE Trans. Nucl. Sci. (2002)). The median error is 19%, against a pass mark of 25%. Of the 13 pairs whose measured values differ by a factor of 1.5 or more, 11 are in the right order, against a mark of 80%, and the error in their log ratios is 32% of those ratios' size, against a mark of 50%. Our rule for an empty site was changed after InP's first results had been seen. That is 7 of the 14 atoms that were planned, and the rest were left out for their cost and their little use in chips. Indium in InP wasn't among them, as its two measurements disagree (3 to 4 eV, and 6.7), but our 10.4 eV is at least 55% over both, and with 6.7 the pairs' order would just miss its mark. Our damage may be among any element and has to last only a picosecond or less, whereas a measurement is put down to one element, and sees only defects that last far longer."], "members": [{"member": "about 3° off [1 1 1], 2° from pointing at a bonded neighbour", "note": "The site that is emptied is one of As. This ordered crystal stands in for the alloy in chips, which is random.", "r²SCAN": 10.4}, {"member": "about 3° off [−1 −1 −1], 67° from pointing at a bonded neighbour", "note": "This ordered crystal stands in for the alloy in chips, which is random. At 9.09 eV the total energy drifted by -0.5 eV, or 5% of the kick.", "r²SCAN": 8.69}, {"member": "about 3° off [1 0 0], 56° from pointing at a bonded neighbour", "note": "This ordered crystal stands in for the alloy in chips, which is random.", "r²SCAN": 18.0}, {"member": "about 3° off [0 0 1], 50° from pointing at a bonded neighbour", "note": "This ordered crystal stands in for the alloy in chips, which is random.", "r²SCAN": 18.0, "RPBE": 13.7}, {"member": "random direction 1, along [0.59 −0.24 1], 47° from pointing at a bonded neighbour", "note": "This ordered crystal stands in for the alloy in chips, which is random.", "r²SCAN": 12.5}, {"member": "random direction 2, along [−0.52 −0.3 1], 24° from pointing at a bonded neighbour", "note": "The site that is emptied is one of As. This ordered crystal stands in for the alloy in chips, which is random.", "r²SCAN": 16.4}, {"member": "random direction 3, along [0.85 1 0.05], 36° from pointing at a bonded neighbour", "note": "This ordered crystal stands in for the alloy in chips, which is random. At 56.3 eV the atoms were still rearranging when the time ran out. The damage at 24.8 eV lies in a narrow window, since the next stronger kick that was tried, 29.7 eV, left none.", "r²SCAN": 23.7}, {"member": "random direction 4, along [0.78 1 0.24], 28° from pointing at a bonded neighbour", "note": "This ordered crystal stands in for the alloy in chips, which is random. At 67.5 eV the atoms were still rearranging when the time ran out. At 74.0 eV the interstitial went so far that it ends nearer a periodic image of its vacancy than the vacancy itself. At 74.0 eV the atoms were still rearranging when the time ran out.", "r²SCAN": 64.5}, {"member": "random direction 5, along [−0.48 −0.73 1], 14° from pointing at a bonded neighbour", "note": "The site that is emptied is one of As. In this direction the damage was watched three times as long as in others, since that of one kick had healed, or seemed to change, after the usual time. This ordered crystal stands in for the alloy in chips, which is random.", "r²SCAN": 11.4}, {"member": "random direction 6, along [1 0.68 −0.52], 62° from pointing at a bonded neighbour", "note": "This ordered crystal stands in for the alloy in chips, which is random.", "r²SCAN": 10.4}]}, {"quantity": "the threshold displacement energy for a vacancy and an interstitial, in eV", "methods_and_checks": ["Molecular dynamics in r²SCAN, in VASP, from rest, in cells of about 140 to 200 atoms. The damage may be among any of the crystal's elements, and not only the struck one. In tetrahedral semiconductors this method passed its check against measurements. It sets r²SCAN's least threshold for a vacancy and an interstitial, over 10 to 16 directions, against one study's least threshold for each atom, as measured by irradiation with electrons: Si in Si, 10.4 against 12.9 eV (−19%, Loferski and Rappaport, Phys. Rev. 111, 432 (1958)); Ge in Ge, 9.52 against 14.5 eV (−34%, Loferski and Rappaport, Phys. Rev. 111, 432 (1958)); C in diamond, 31.1 against 35 eV (−11%, Phys. Rev. B 14, 3690 (1976)); C in SiC (3C), 18 against 21 eV (−14%, Limoge, C. R. Physique 9, 370 (2008)); As in GaAs, 10.4 against 10 eV (+4%, Barry et al., IEEE Trans. Nucl. Sci. 37, 1726 (1990)); P in InP, 10.4 against 8 eV (+30%, Massarani and Bourgoin, Phys. Rev. B 34, 2470 (1986)); Ga in GaN, 23.7 against 19 eV (+25%, IEEE Trans. Nucl. Sci. (2002)). The median error is 19%, against a pass mark of 25%. Of the 13 pairs whose measured values differ by a factor of 1.5 or more, 11 are in the right order, against a mark of 80%, and the error in their log ratios is 32% of those ratios' size, against a mark of 50%. Our rule for an empty site was changed after InP's first results had been seen. That is 7 of the 14 atoms that were planned, and the rest were left out for their cost and their little use in chips. Indium in InP wasn't among them, as its two measurements disagree (3 to 4 eV, and 6.7), but our 10.4 eV is at least 55% over both, and with 6.7 the pairs' order would just miss its mark. Our damage may be among any element and has to last only a picosecond or less, whereas a measurement is put down to one element, and sees only defects that last far longer."], "members": [{"member": "about 3° off [1 1 1], 2° from pointing at a bonded neighbour", "note": "The site that is emptied is one of As. This ordered crystal stands in for the alloy in chips, which is random.", "r²SCAN": 10.4}, {"member": "about 3° off [−1 −1 −1], 67° from pointing at a bonded neighbour", "note": "This ordered crystal stands in for the alloy in chips, which is random. At 9.09 eV the total energy drifted by -0.5 eV, or 5% of the kick.", "r²SCAN": 8.69}, {"member": "about 3° off [1 0 0], 56° from pointing at a bonded neighbour", "note": "This ordered crystal stands in for the alloy in chips, which is random.", "r²SCAN": 18.0}, {"member": "about 3° off [0 0 1], 50° from pointing at a bonded neighbour", "note": "This ordered crystal stands in for the alloy in chips, which is random.", "r²SCAN": 18.0}, {"member": "random direction 1, along [0.59 −0.24 1], 47° from pointing at a bonded neighbour", "note": "This ordered crystal stands in for the alloy in chips, which is random.", "r²SCAN": 12.5}, {"member": "random direction 2, along [−0.52 −0.3 1], 24° from pointing at a bonded neighbour", "note": "The site that is emptied is one of As. This ordered crystal stands in for the alloy in chips, which is random.", "r²SCAN": 16.4}, {"member": "random direction 3, along [0.85 1 0.05], 36° from pointing at a bonded neighbour", "note": "The site that is emptied is one of As. This ordered crystal stands in for the alloy in chips, which is random. At 56.3 eV the atoms were still rearranging when the time ran out. The damage at 24.8 eV lies in a narrow window, since the next stronger kick that was tried, 29.7 eV, left none.", "r²SCAN": 53.8}, {"member": "random direction 4, along [0.78 1 0.24], 28° from pointing at a bonded neighbour", "note": "The site that is emptied is one of As. This ordered crystal stands in for the alloy in chips, which is random. At 67.5 eV the atoms were still rearranging when the time ran out. At 74.0 eV the interstitial went so far that it ends nearer a periodic image of its vacancy than the vacancy itself. At 74.0 eV the atoms were still rearranging when the time ran out.", "r²SCAN": 70.8}, {"member": "random direction 5, along [−0.48 −0.73 1], 14° from pointing at a bonded neighbour", "note": "The site that is emptied is one of As. In this direction the damage was watched three times as long as in others, since that of one kick had healed, or seemed to change, after the usual time. This ordered crystal stands in for the alloy in chips, which is random.", "r²SCAN": 11.4}, {"member": "random direction 6, along [1 0.68 −0.52], 62° from pointing at a bonded neighbour", "note": "This ordered crystal stands in for the alloy in chips, which is random.", "r²SCAN": 10.4}]}, {"quantity": "the energy stored in the relaxed damage that the weakest damaging kick leaves, in eV", "methods_and_checks": ["Single points in VASP, without spin, on the damage that r²SCAN's molecular dynamics left, relaxed in r²SCAN. The members' damage may be of different kinds. These energies haven't been checked against measurements."], "members": [{"member": "about 3° off [1 1 1], 2° from pointing at a bonded neighbour", "note": "The site that is emptied is one of As. This ordered crystal stands in for the alloy in chips, which is random.", "r²SCAN": 5.51, "PBEsol": 4.68, "RPBE": 4.62, "HSE06": 5.66}, {"member": "about 3° off [−1 −1 −1], 67° from pointing at a bonded neighbour", "note": "This ordered crystal stands in for the alloy in chips, which is random. At 9.09 eV the total energy drifted by -0.5 eV, or 5% of the kick.", "r²SCAN": 4.8, "PBEsol": 4.1, "RPBE": 4.04, "HSE06": 5.01}, {"member": "about 3° off [1 0 0], 56° from pointing at a bonded neighbour", "note": "This ordered crystal stands in for the alloy in chips, which is random.", "r²SCAN": 5.25, "PBEsol": 4.45, "RPBE": 4.39, "HSE06": 5.5}, {"member": "about 3° off [0 0 1], 50° from pointing at a bonded neighbour", "note": "This ordered crystal stands in for the alloy in chips, which is random.", "r²SCAN": 5.24, "PBEsol": 4.48, "RPBE": 4.45, "HSE06": 5.49}, {"member": "random direction 1, along [0.59 −0.24 1], 47° from pointing at a bonded neighbour", "note": "This ordered crystal stands in for the alloy in chips, which is random.", "r²SCAN": 3.86, "PBEsol": 3.32, "RPBE": 3.29, "HSE06": 4.03}, {"member": "random direction 2, along [−0.52 −0.3 1], 24° from pointing at a bonded neighbour", "note": "The site that is emptied is one of As. This ordered crystal stands in for the alloy in chips, which is random.", "r²SCAN": 5.08, "PBEsol": 4.42, "RPBE": 4.36, "HSE06": 5.27}, {"member": "random direction 3, along [0.85 1 0.05], 36° from pointing at a bonded neighbour", "note": "This ordered crystal stands in for the alloy in chips, which is random. At 56.3 eV the atoms were still rearranging when the time ran out. The damage at 24.8 eV lies in a narrow window, since the next stronger kick that was tried, 29.7 eV, left none.", "r²SCAN": 3.15, "PBEsol": 2.77, "RPBE": 2.86, "HSE06": 3.21}, {"member": "random direction 4, along [0.78 1 0.24], 28° from pointing at a bonded neighbour", "note": "This ordered crystal stands in for the alloy in chips, which is random. At 67.5 eV the atoms were still rearranging when the time ran out. At 74.0 eV the interstitial went so far that it ends nearer a periodic image of its vacancy than the vacancy itself. At 74.0 eV the atoms were still rearranging when the time ran out.", "r²SCAN": 2.73, "PBEsol": 2.29, "RPBE": 2.44, "HSE06": 2.8}, {"member": "random direction 5, along [−0.48 −0.73 1], 14° from pointing at a bonded neighbour", "note": "The site that is emptied is one of As. In this direction the damage was watched three times as long as in others, since that of one kick had healed, or seemed to change, after the usual time. This ordered crystal stands in for the alloy in chips, which is random.", "r²SCAN": 5.49, "PBEsol": 4.67, "RPBE": 4.61, "HSE06": 5.65}, {"member": "random direction 6, along [1 0.68 −0.52], 62° from pointing at a bonded neighbour", "note": "This ordered crystal stands in for the alloy in chips, which is random.", "r²SCAN": 4.8, "PBEsol": 4.1, "RPBE": 4.04, "HSE06": 5.01}], "agreement": {"margin": 0.2, "all methods": {"on_each_member's_sign": {"agree": 10, "disagree": 0}, "on_each_pair's_order": {"agree": 36, "disagree": 0, "too_close_to_tell": 9}}, "PBEsol against r²SCAN": {"on_each_member's_sign": {"agree": 10, "disagree": 0}, "on_each_pair's_order": {"agree": 38, "disagree": 0, "too_close_to_tell": 7}, "mean_difference": -0.663, "mean_absolute_difference_as_percent_of_the_mean_size": 14.4, "mean_absolute_difference_in_changes_between_members_as_percent_of_their_mean_size": 16.6}, "RPBE against r²SCAN": {"on_each_member's_sign": {"agree": 10, "disagree": 0}, "on_each_pair's_order": {"agree": 38, "disagree": 0, "too_close_to_tell": 7}, "mean_difference": -0.681, "mean_absolute_difference_as_percent_of_the_mean_size": 14.8, "mean_absolute_difference_in_changes_between_members_as_percent_of_their_mean_size": 22.4}, "HSE06 against r²SCAN": {"on_each_member's_sign": {"agree": 10, "disagree": 0}, "on_each_pair's_order": {"agree": 36, "disagree": 0, "too_close_to_tell": 9}, "mean_difference": 0.172, "mean_absolute_difference_as_percent_of_the_mean_size": 3.7, "mean_absolute_difference_in_changes_between_members_as_percent_of_their_mean_size": 6.9}}}]}